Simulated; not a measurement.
{"formula": "Cu2As2O7", "space_group": "C2/m", "property": "electric field gradients and quadrupole couplings", "method": {"name": "r²SCAN", "program": "dft", "known_error": "In our tests on 74 crystals, none a known magnet or with a U, 83 quadrupole couplings lay typically 10% from the measured ones, but small ones can be far off, and in four salts with nearly degenerate d orbitals Fe's Mössbauer splittings were mostly 1.6 to 3 times too large."}, "notes": ["The gradients are for atoms at rest. Vzz is the tensor's principal value of largest size. A coupling is the size of eQVzz/h, for the isotope's tabulated quadrupole moment Q (Stone, IAEA, INDC(NDS)-0833, 2021). A site's number counts its element's sites in the structure's order.", "The gradients are those of the magnetic state, whose order, uneven filling of the orbitals or slight distortion can give a site a gradient or an asymmetry that the structure's symmetry forbids. Where it makes a site's atoms differ, the largest is given. An NQR line leaves out the hyperfine field of that order, which would split it.", "The remaining notes are on the crystal's structure and ground state.", "A real form can lie above another if it is made at high pressure or temperature. DFT can also misrank two forms, as r²SCAN puts rutile above anatase, and hcp Co above bcc.", "r²SCAN can choose the wrong magnetic order, or give one to a crystal that really has none."], "caution": "The crystal's structure or ground state is in some doubt; see the notes after the results.", "structure": {"cell": {"a": 7.231, "b": 8.247, "c": 4.89, "beta": 111.35}, "sites": [["Cu", "4g", 0, 0.3136, 0], ["As", "4i", 0.2061, 0, 0.4049], ["O", "2c", 0, 0, 0.5], ["O", "4i", 0.3982, 0, 0.7334], ["O", "8j", 0.2072, 0.1676, 0.2158]], "relaxed_in": "r²SCAN", "starting_structure": "a measured one from the Crystallography Open Database"}, "values": {"sites": {"Cu": {"Vzz_1e21_V_per_m2": -15.2, "asymmetry": 0.01, "Vzz_axis": "at 75° to its shortest bond (to O)", "isotope": "63Cu", "quadrupole_coupling_size_MHz": 81.0, "highest_NQR_line_MHz": 40.5}, "As": {"Vzz_1e21_V_per_m2": 14.4, "asymmetry": 0.31, "isotope": "75As", "quadrupole_coupling_size_MHz": 108, "highest_NQR_line_MHz": 54.9}, "O1": {"Vzz_1e21_V_per_m2": 18.7, "asymmetry": 0.01, "isotope": "17O", "quadrupole_coupling_size_MHz": 11.5, "highest_NQR_line_MHz": 3.46}, "O2": {"Vzz_1e21_V_per_m2": 12.4, "asymmetry": 0.71, "isotope": "17O", "quadrupole_coupling_size_MHz": 7.7, "highest_NQR_line_MHz": 2.14}, "O3": {"Vzz_1e21_V_per_m2": 14.1, "asymmetry": 0.59, "isotope": "17O", "quadrupole_coupling_size_MHz": 8.75, "highest_NQR_line_MHz": 2.48}}}, "ground_state": {"method": "r²SCAN", "program": "dft", "energy_above_hull_meV_per_atom": 12, "magnetic_order": "antiferromagnetic"}, "notes_on_the_results": {"notes": ["By Löwdin's projections, Cu's d orbitals hold 9.25 electrons, and dxy + dx²−y² − (dxz + dyz)/2 − dz² is −0.65, with z along the axis of Vzz. These counts move charge from anions to cations, so they compare only between sites with like neighbours, and to about 0.03 electron. A positive imbalance makes Vzz more positive, but uneven p orbitals, which aren't counted, often outweigh it.", "The remaining notes are on the crystal's structure and ground state.", "Another structure of this formula, a measured one (COD 4505377) in space group C2/c, lies 10 meV per atom below the crystal.", "Without a U, the gap in r²SCAN of a compound with moments on an open d shell can be several times too narrow."]}, "run_times": {"this_property": ["r²SCAN single point with electric field gradients (22 atoms, 144 k-points, spin-polarised): 22 s on 16 vCPUs (AMD EPYC).", "r²SCAN single point (22 atoms, 144 k-points, spin-polarised): 27 s on 16 vCPUs (AMD EPYC).", "Together these used 13 vCPU-minutes."]}}